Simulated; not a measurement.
{"material": "amorphous As₂₃Sb₂₁S₅₆", "family": "chalcogenide glasses", "design": {"Ge": 0, "As": 23, "Sb": 21, "Si": 0, "Ga": 0, "chalcogens": {"S": 100}}, "nominal_atomic_percent": {"As": 23, "Sb": 21, "S": 56.0}, "method": "One small cell of this glass, which a learned potential quenched from the melt. r²SCAN-D3 in the DFT code relaxed the atoms without spin, in a cell whose volume the potential had set, and HSE06 was run on the result. A gap lies between a cell's highest filled and lowest empty levels at Γ. The gap without tail states leaves about four orbitals per hundred atoms out of each band. The formation energy is from the elements' crystals, with no correction. The quench is many orders of magnitude faster than any real melt's, and the glass has no hydrogen or pores, so a deposited film may be denser or lighter. This composition may crystallise or unmix when it is really melted. In tests r²SCAN-D3 lowered the potential's resting cells by 20 to 75 meV/atom, so the potential's structures are approximate. No glass with Sb and without Ge was compared with measurements. In such selenides this potential has given Sb four Se at 2.72 Å, where measured Ge–Ga–Sb–Se glasses have three at 2.58 Å, so this network may be its artefact.", "check_against_measurements": "None of these values has been checked against measurements.", "atoms_in_the_cell": {"As": 19, "S": 46, "Sb": 17}, "shows_crystalline_order": false, "formation_energy_ev_per_atom": -0.132, "r2scan_gap_ev": 0.506, "r2scan_gap_without_tail_states_ev": 1.965, "hse06_gap_ev": 0.76, "hse06_gap_without_tail_states_ev": 2.445, "relaxation": {"converged": true, "steps": 18, "energy_change_ev": -1.506, "largest_force_left_ev_per_angstrom": 0.047}, "structure_from_the_learned_potential": {"cubic_cell_side_angstrom": 13.195, "positions_angstrom": {"As": [[0.45, 7.59, 11.172], [0.714, 9.99, 3.307], [7.257, 12.988, 11.753], [6.233, 10.143, 7.574], [3.859, 11.659, 3.085], [7.26, 1.153, 9.593], [7.876, 6.443, 10.526], [12.233, 3.392, 3.005], [3.114, 4.602, 11.117], [1.495, 4.103, 6.541], [9.837, 5.488, 5.115], [0.042, 1.372, 0.752], [13.031, 8.945, 9.126], [3.505, 6.553, 12.696], [0.537, 5.742, 9.468], [5.441, 11.993, 1.15], [5.559, 4.198, 10.692], [12.466, 9.851, 5.973], [7.398, 12.0, 2.75]], "S": [[2.891, 5.833, 7.006], [12.114, 11.157, 4.105], [5.356, 10.084, 0.052], [10.457, 7.347, 2.08], [4.417, 1.894, 2.333], [7.353, 4.167, 7.559], [7.845, 6.388, 4.704], [8.694, 2.723, 10.384], [8.145, 0.859, 2.191], [0.029, 9.405, 1.237], [9.495, 12.972, 5.691], [9.687, 7.046, 11.799], [1.939, 2.767, 8.31], [12.109, 3.378, 0.725], [8.028, 11.119, 10.841], [9.342, 3.295, 4.586], [8.457, 7.329, 8.515], [7.091, 7.281, 1.396], [8.909, 10.869, 1.594], [6.099, 3.863, 12.878], [6.278, 1.466, 5.298], [4.395, 8.972, 8.322], [10.942, 0.062, 10.842], [1.657, 6.329, 0.698], [12.426, 6.992, 8.07], [11.551, 13.147, 1.238], [0.622, 1.763, 2.939], [2.388, 10.921, 6.025], [10.32, 9.321, 6.412], [11.058, 9.609, 9.948], [0.762, 11.847, 11.756], [12.369, 12.234, 7.777], [0.25, 5.24, 3.509], [5.167, 2.067, 9.93], [5.316, 12.176, 7.969], [6.324, 7.928, 11.087], [3.903, 6.171, 3.452], [5.896, 9.945, 5.35], [2.053, 12.301, 1.86], [3.571, 9.426, 2.873], [0.124, 8.211, 4.612], [12.267, 4.302, 10.381], [2.548, 2.97, 12.568], [11.428, 2.574, 7.346], [2.665, 8.084, 11.173], [2.962, 3.073, 5.118]], "Sb": [[12.906, 2.146, 9.273], [9.532, 5.216, 7.836], [11.641, 11.534, 12.496], [9.052, 5.887, 0.71], [2.351, 4.575, 2.367], [6.676, 2.616, 3.182], [3.122, 11.109, 8.366], [8.519, 8.349, 3.175], [10.164, 11.121, 8.125], [9.453, 1.326, 12.302], [4.708, 1.827, 13.069], [7.676, 9.354, 12.668], [8.345, 2.026, 6.547], [3.64, 8.881, 5.395], [4.594, 4.905, 5.451], [11.79, 0.535, 5.868], [2.02, 10.444, 0.166]]}}, "structure_relaxed_by_dft": {"cubic_cell_side_angstrom": 13.195, "positions_angstrom": {"As": [[0.458, 7.331, 10.933], [0.589, 10.305, 3.028], [7.504, 12.925, 12.004], [5.978, 10.42, 7.663], [3.796, 11.934, 2.975], [7.306, 1.063, 9.749], [8.176, 6.513, 10.972], [12.016, 3.116, 2.794], [3.202, 4.557, 11.082], [1.687, 4.053, 6.762], [9.832, 5.464, 5.487], [13.186, 1.227, 0.553], [13.185, 8.78, 8.936], [3.412, 6.464, 12.757], [0.674, 5.559, 9.2], [5.678, 12.185, 1.34], [5.679, 4.093, 10.805], [12.466, 9.749, 5.715], [7.661, 12.082, 2.903]], "S": [[3.442, 5.451, 7.19], [11.807, 11.03, 3.959], [5.38, 10.274, 0.253], [10.613, 7.679, 2.705], [4.518, 1.909, 2.415], [7.046, 4.339, 7.55], [7.884, 6.468, 4.97], [8.625, 2.705, 10.361], [8.304, 0.962, 2.177], [13.16, 9.572, 0.977], [9.486, 12.848, 5.807], [9.757, 7.66, 12.329], [2.118, 2.362, 8.206], [12.217, 3.318, 0.534], [8.216, 11.049, 11.084], [9.412, 3.31, 4.991], [8.547, 7.274, 8.904], [7.229, 7.583, 1.741], [8.941, 10.859, 1.567], [6.102, 3.629, 12.98], [6.173, 1.486, 5.209], [4.065, 9.433, 8.44], [10.857, 13.162, 10.531], [1.444, 6.2, 0.582], [12.457, 6.856, 7.903], [11.393, 12.998, 0.834], [0.475, 1.497, 2.745], [2.19, 11.244, 5.856], [10.315, 9.03, 6.234], [11.238, 9.596, 9.696], [0.757, 11.667, 11.373], [12.293, 12.059, 7.629], [13.073, 4.952, 3.487], [5.231, 2.033, 9.966], [5.123, 12.533, 7.825], [6.435, 7.824, 11.422], [3.524, 6.188, 3.43], [5.752, 10.012, 5.452], [2.333, 12.538, 1.292], [3.597, 9.663, 2.88], [0.431, 8.369, 4.244], [12.59, 4.102, 10.324], [2.536, 2.907, 12.422], [11.624, 2.455, 7.443], [2.634, 7.898, 11.134], [2.739, 3.003, 4.988]], "Sb": [[13.14, 1.898, 9.284], [9.323, 5.048, 8.152], [11.566, 11.309, 12.018], [9.271, 6.321, 1.22], [2.055, 4.513, 2.331], [6.783, 2.65, 3.144], [2.867, 11.59, 8.184], [8.582, 8.58, 3.809], [10.034, 11.076, 7.812], [9.739, 1.285, 12.284], [4.602, 1.694, 13.115], [7.613, 9.443, 12.972], [7.957, 2.164, 6.753], [3.389, 9.127, 5.31], [4.53, 4.679, 5.105], [11.746, 0.512, 5.843], [2.02, 10.467, 13.094]]}}, "run_times": ["a learned potential's quench at 0.5 K/ps in LAMMPS, 4 melts to a run, 4 runs (400 atoms): 4,699 to 6,970 s each on 4 vCPUs (AMD EPYC, Intel Xeon).", "a learned potential's quench of 6 small cells in LAMMPS (82 atoms): 250 s on 4 vCPUs (AMD EPYC).", "r²SCAN-D3 relaxation, 6 runs (81 to 82 atoms): 55 to 523 s each on 16 vCPUs (AMD EPYC, Intel Xeon).", "r²SCAN-D3 single point, 6 runs (81 to 82 atoms): 8 to 21 s each on 16 vCPUs (AMD EPYC, Intel Xeon).", "HSE06 single point, 6 runs (81 to 82 atoms): 20 to 62 s each on 16 vCPUs (AMD EPYC, Intel Xeon)."]}